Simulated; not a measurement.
{"formula": "Mg3(BO3)F3", "space_group": "P6_3/m", "property": "point defect", "of": {"defect": "Al on Mg's site"}, "method": {"name": "r²SCAN supercell at one k-point, searched from several starting structures in PBEsol, corrected for its size, and set against HSE06's band edges", "program": "VASP 6.6.1, with our DFT code for the band edges and the permittivity, and pydefect 0.10.1 for the correction"}, "notes": ["Charges from +1 to −1 were calculated, in a supercell of 120 atoms whose images lie 10.8 Å apart. There, at one mean-value k-point, away from Γ, VASP relaxed eleven defect structures with PBEsol, and then, with r²SCAN, the best at each charge that the defect held. A relaxation stops, often at its first step in the second functional, once it is predicted to gain under 4 meV more in the first or 8 meV in the second, and that gain is counted. One that runs out of steps may have up to 50 meV left. The size correction (after Kumagai and Oba) uses a static permittivity of 5.3 to 5.6 by axis.", "The remaining notes are on the crystal's structure and ground state.", "The gap in r²SCAN is typically 20 to 30% too narrow, by our tests."], "caution": "Some of these results are doubtful; see the notes after them.", "structure": {"cell": {"a": 8.806, "c": 3.088}, "sites": [["Mg", "6h", 0.367, 0.0299, 0.25], ["B", "2c", "1/3", "2/3", 0.25], ["O", "6h", 0.1545, 0.6042, 0.25], ["F", "6h", 0.3, 0.2101, 0.25]], "relaxed_in": "r²SCAN", "starting_structure": "a calculated one from the Materials Project"}, "values": {"host_band_gap_eV": 7.59, "stable_charges": null, "transition_levels": [{"charges": "+1/0", "above_valence_band_eV": null, "below_conduction_band_eV": null}], "formation_energy_with_fermi_level_at_valence_band_top_eV": {"+1": -3.93, "0": null}, "formation_energy_with_fermi_level_in_mid_gap_eV": -0.13, "growth_for_these_energies": {"favours_the_defect": "most", "chemical_potentials_from_elements_at_0_K_eV": {"Al": -1.8, "Mg": -2.04}, "in_equilibrium_with": ["solid MgF₂ from the Materials Project", "solid B₆O from the Materials Project", "solid Al₅O₆(BO₃) from the Materials Project", "solid Al₆(BO₃)₅F₃ from the Materials Project"]}}, "ground_state": {"method": "r²SCAN", "program": "our DFT code", "energy_above_hull_meV_per_atom": 0, "magnetic_order": "none"}, "notes_on_the_results": {"notes": ["Aligned by the mean electrostatic potential, HSE06's valence-band top lies 0.94 eV below r²SCAN's, and its conduction-band bottom 0.24 eV above r²SCAN's, whose gap is 6.41 eV with the supercell's settings. Unless it is said below, a deep level stays put while those edges move, so its depth changes by that edge's shift.", "The level (+1/0) isn't settled: at a charge of 0, the search for a trapped electron found only one that has at most a quarter of its orbital on any one atom, and whose depth this method can't give. Such a carrier can still be a small polaron that one atom shares with its neighbours. By r²SCAN or r²SCAN+rVV10, with the self-interaction taken out, most that we examined had over two thirds of their orbital on seven atoms.", "At a charge of +1, it has 3 F at 1.86 Å and 3 O at 1.91 Å, where Mg had 3 F at 1.95 to 1.99 Å and 3 O at 2.10 Å. At a charge of −1, it has 3 O at 1.82 to 1.94 Å and 3 F at 1.85 to 1.93 Å, where Mg had 3 F at 1.95 to 1.99 Å and 3 O at 2.10 Å.", "These further numbers aren't settled. A state at a charge of 0 isn't counted, since a carrier might trap itself more deeply. If it is counted, then by r²SCAN's own states, at +1, 0 and −1, the metastable (+1/0) lies 1.14 eV below the conduction-band bottom. At a charge of 0 the search for a trapped electron found one that is bound by 2.08 eV, but only 22% of it lies on its leading atom. The distortion that traps the electron costs 2.91 eV, so that its light would peak at 2.60 eV.", "At a charge of −1, but for the move of the conduction-band bottom to HSE06's, electrons are bound hardly more deeply than in the perfect crystal, if at all, and may lie on the host. So that charge isn't counted. Whether a charge more negative than 0 is stable isn't known, since that turns on an energy that this method can't give.", "These numbers aren't settled, and are only for information. The charges that came out stable are +1 and −1. With the Fermi level at the valence-band top, the formation energy came out at 3.43 eV or less at a charge of 0 and 8.40 eV at −1. A bound isn't a run's energy, but that of the next charge with a weakly bound carrier added. Counted from the valence-band top, the runs put the level (+1/−1) at 6.16 eV.", "F₂ and O₂ are taken as no richer than at 1000 K and 1 bar, and all else is at 0 K. With the Fermi level less than 3.93 eV above the valence-band top its energy is below zero, so it would form until it had pushed the Fermi level back.", "Only the nearest neighbours are listed, so longer bonds may be left out. HSE06 often makes so wide a gap too narrow, by a few tenths of an eV or, in the widest, by over 2 eV, so levels may lie further from one edge or both than is given, and one just inside the true gap may be missed. The edges' error also passes into the formation energies of charged states, and of those with a shallow or localised carrier."], "on_the_method": {"known_error": "Twenty donors' levels were 0.15 eV from measured ones on average, but the seven deeper than 0.1 eV were 0.4 off and the worst 1.4; formation energies were 0.5 eV off for Schottky and Frenkel pairs, nearly all in halides, and a like calculation of neutral oxygen vacancies was 0.8 eV off."}}, "run_times": {"this_property": ["Our DFT code, r²SCAN single point (20 atoms, 72 k-points): 12 s on 4 vCPUs (Intel Xeon).", "Our DFT code, HSE06 single point with band energies (20 atoms, 54 k-points, bands at 1 k-point): 32 s on 16 vCPUs (AMD EPYC).", "Our DFT code, r²SCAN single point with band energies (20 atoms, 160 k-points, bands at 4 k-points): 13 s on 4 vCPUs (Intel Xeon).", "Our DFT code, r²SCAN DFPT Γ-point phonons, permittivity and Born charges with their ground state (20 atoms, 72 k-points, further k-points of its own for the field's response): 29 s on 16 vCPUs (AMD EPYC).", "pydefect, finite-size charge corrections, 18 runs: 2 to 6 s each on 4 vCPUs (AMD EPYC), summing to 59 s.", "Its runs, timed or not, include those on the perfect crystal, and any on an element, but not those behind its hull of competing phases."]}}